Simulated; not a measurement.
{"formula": "BaIn2Te4", "space_group": "Cccm", "property": "Seebeck coefficient against doping and temperature", "of": {"carriers": "holes"}, "method": {"name": "Boltzmann equation at a constant relaxation time, on HSE06's bands with spin–orbit coupling, as our own script fitted them to its levels and r²SCAN's", "program": "The DFT code and BoltzTraP2 26.3.1", "known_error": "In our only tests with gaps over 1 eV in r²SCAN, on three oxides and TiCoSb, whose gaps reach 2.2 eV, it fell short of all 14 measured coefficients, typically by a third. Our checks add no k-points between the lines that a note describes, so a value can occasionally be off by several times what they show, above all where many bands cross near an edge, as in a supercell."}, "notes": ["Each mass is that of one parabolic band with as many holes and the same conductivity or Seebeck coefficient.", "The values without an axis are for grains of all orientations side by side.", "While one sign of carrier conducts, the coefficient depends on how the relaxation time changes with energy, and not on its length. The second set of values has scattering in proportion to the density of states, which in doped crystals missed measurements by more, nearly always falling short, and sometimes had the wrong sign.", "The highest power factor is sought among the dopings of 10¹⁷ to 10²¹ per cm³ that give the coefficient the carriers' own sign, and leave the Fermi level within 0.5 eV of the gap.", "Doping only moves the Fermi level in the static crystal's bands, which is crude at 10²¹ per cm³. Phonon drag and polarons are left out, and whether the crystal can be so doped or so heated isn't calculated.", "The remaining notes are on the crystal's structure and ground state.", "The gap in r²SCAN+rVV10 is typically 20 to 30% too narrow, by our tests.", "With spin–orbit coupling a gap in r²SCAN+rVV10 is usually too narrow, so it needn't be nearer the real one than the gap without."], "structure": {"cell": {"a": 7.177, "b": 12.089, "c": 12.185}, "sites": [["Ba", "4a", 0, 0, 0.25], ["In", "8l", 0.0017, 0.2611, 0], ["Te", "8k", 0.25, 0.25, 0.1787], ["Te", "8l", 0.2343, 0.9284, 0]], "relaxed_in": "r²SCAN+rVV10", "starting_structure": "a calculated one from the Materials Project"}, "values": {"net_doping_per_cm3": [1e+18, 1e+19, 1e+20, 1e+21], "seebeck_coefficient_microvolt_per_K": {"300 K": [495, 303, 141, 41], "600 K": [607, 410, 223, 78], "900 K": [665, 468, 274, 106]}, "seebeck_coefficient_with_scattering_by_density_of_states_microvolt_per_K": {"300 K": [385, 202, 82, 16], "600 K": [523, 328, 156, 38], "900 K": [590, 395, 208, 58]}, "seebeck_coefficient_by_axis_microvolt_per_K": {"a": {"300 K": [473, 281, 127, 39], "600 K": [594, 397, 214, 76], "900 K": [657, 460, 268, 104]}, "b": {"300 K": [529, 336, 157, 41], "600 K": [624, 426, 234, 78], "900 K": [674, 476, 281, 105]}, "c": {"300 K": [542, 346, 156, 44], "600 K": [622, 424, 230, 85], "900 K": [673, 476, 280, 113]}}, "conductivity_over_relaxation_time_1e18_per_ohm_m_s": {"300 K": [0.039, 0.38, 3.2, 24], "600 K": [0.031, 0.31, 2.9, 23], "900 K": [0.027, 0.27, 2.6, 22]}, "conductivity_over_relaxation_time_by_axis_1e18_per_ohm_m_s": {"a": {"300 K": [0.076, 0.72, 5.3, 37], "600 K": [0.051, 0.51, 4.6, 35], "900 K": [0.043, 0.43, 4.1, 33]}, "b": {"300 K": [0.025, 0.25, 2.5, 21], "600 K": [0.024, 0.24, 2.4, 20], "900 K": [0.022, 0.22, 2.2, 19]}, "c": {"300 K": [0.018, 0.18, 1.9, 14], "600 K": [0.018, 0.18, 1.7, 14], "900 K": [0.016, 0.16, 1.6, 14]}}, "undoped_seebeck_coefficient_microvolt_per_K": {"900 K": -418}, "undoped_seebeck_coefficient_with_scattering_by_density_of_states_microvolt_per_K": {"900 K": -750}, "undoped_seebeck_coefficient_by_axis_microvolt_per_K": {"a": {"900 K": -329}, "b": {"900 K": -405}, "c": {"900 K": -568}}, "undoped_conductivity_over_relaxation_time_1e18_per_ohm_m_s": {"900 K": 0.00088}, "undoped_conductivity_over_relaxation_time_by_axis_1e18_per_ohm_m_s": {"a": {"900 K": 0.0012}, "b": {"900 K": 0.00072}, "c": {"900 K": 0.00075}}, "undoped_carriers_of_each_sign_per_cm3": {"900 K": 8300000000000000.0}, "fermi_level_below_the_valence_band_top_eV": {"300 K": [-0.08, -0.01, 0.06, 0.26], "600 K": [-0.23, -0.11, 0.03, 0.25], "900 K": [-0.4, -0.22, -0.03, 0.23]}, "conductivity_mass_in_electron_masses": {"300 K": [0.72, 0.74, 0.87, 1.2], "600 K": [0.91, 0.92, 0.97, 1.2], "900 K": [1.0, 1.0, 1.1, 1.3]}, "seebeck_mass_in_electron_masses": {"300 K": [1.0, 1.0, 1.2, 1.4], "600 K": [1.2, 1.2, 1.3, 1.4], "900 K": [1.3, 1.3, 1.3, 1.3]}, "highest_power_factor_over_relaxation_time_1e10_W_per_m_K2_s": {"300 K": 6.5, "600 K": 17, "900 K": 27}, "doping_at_that_power_factor_per_cm3": {"300 K": 1e+20, "600 K": 3e+20, "900 K": 5e+20}, "seebeck_coefficient_at_that_power_factor_microvolt_per_K": {"300 K": 125, "600 K": 141, "900 K": 154}, "gap_of_these_bands_eV": 1.4}, "ground_state": {"method": "r²SCAN+rVV10", "program": "dft", "energy_above_hull_meV_per_atom": 0, "magnetic_order": "none"}, "notes_on_the_results": {"notes": ["The bands are r²SCAN's, corrected by a fit to HSE06's own levels at 36 k-points. Near the edges the fit misses a point that is left out of it by about 7 meV, on average.", "The bands have a gap of 1.40 eV, against a gap of 1.07 eV in r²SCAN with spin–orbit coupling.", "The sums count the calculated bands' states within 1.2 eV of the band edges, with BoltzTraP2's limit on the Fermi function's argument (fd._FD_XMAX) set to 60. For the second set, our script finds the mean squared velocity at each energy in bins of 0.005 meV, on up to eight randomly shifted k-meshes.", "BoltzTraP2 interpolated the bands from 406 k-points that symmetry leaves distinct, and misses further points near the edges by about 2 meV. The crystal's lattice planes lie up to 12.2 Å apart, so each k-point near a band edge was put on a line of 12 across the zone, at right angles to those planes. As a check, the sums were repeated with lines of half as many, and with a Fourier series that is smoother from one line to the next, each time with other random shifts. That changes the given tables of Seebeck coefficients and conductivities by 2% or less, with a coefficient's size taken as at least 86 μV/K and at most 500.", "The undoped values hang on the gap, and the coefficient above all on the assumption that electrons and holes have the same relaxation time. At 900 K they hold only for a perfect crystal, since a real one's defects can outnumber so few carriers. At 300 and 600 K so few carriers cross the gap that they aren't given."]}, "run_times": {"this_property": ["r²SCAN single point, 2 runs (14 atoms): 12 s (16 k-points) and 16 s (81 k-points) on 4 vCPUs (Intel Xeon 6975P-C).", "r²SCAN single point with band energies, 3 runs (14 atoms, 16 k-points): from 12 s (bands at 17 k-points) to 31 s (bands at 8 k-points) on 4 vCPUs, summing to 67 s.", "r²SCAN+SOC single point with band energies, 8 runs (14 atoms, 16 k-points): from 20 s (bands at 6 k-points) to 3.4 min (bands at 54 k-points) on 16 vCPUs, summing to 10 min.", "Gaussian-process model of a hybrid's correction to the bands, 3 runs: 1 to 3 s each on 4 vCPUs (AMD EPYC), summing to 6 s.", "HSE06+SOC single point with band energies, 5 runs (14 atoms, 12 k-points, bands at 6 k-points, light settings): 55 s to 2.9 min each on 32 vCPUs, summing to 8.1 min.", "r²SCAN+SOC single point with band energies, 2 runs (14 atoms, 16 k-points): 21 s (bands at 12 k-points) and 35 s (bands at 22 k-points) on 16 vCPUs (AMD EPYC).", "BoltzTraP2, band interpolation and Boltzmann transport, 3 runs (14 atoms, 11 bands): from 8 s to 10 s (both of those: 406 irreducible k-points) on 4 vCPUs (AMD EPYC), summing to 26 s.", "Together these used 7.4 vCPU-hours."]}}